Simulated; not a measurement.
{"formula": "Eu8In3", "space_group": "P-1", "property": "surface energy and work function", "of": {"face": "(1 -1 0)", "termination": "Eu, with Eu3In2 at 0.59 Å beneath it as cut"}, "method": {"name": "r²SCAN on a slab", "program": "dft", "known_error": "In our r²SCAN tests on four faces of Fe and Ni, work functions were 0.25 to 1.0 eV too low, and Fe's mean surface energy matched measurement; other magnets' are untested."}, "notes": ["The slab was started in the crystal's magnetic order, and no other was tried at the face.", "The surface stress is rough: in our test on one face of a metal, it went from 0.8 to 1.9 N/m with the mesh and the thickness.", "The moments are sizes, for each element's outermost atoms, however deep those lie. Each is within a sphere whose radius is about 0.4 of its atom's shortest bond, so a change in that bond at the face changes the value by that alone.", "The cut breaks 16.4 Eu–Eu (3.65 to 4.19 Å) and 13.1 Eu–In (3.28 to 3.68 Å) bonds per nm², for the two new faces together.", "The slab is bare and stoichiometric. A learned potential (PET-OMat) chose its cut and starting positions, from which r²SCAN relaxed it. A reconstruction may have been missed, and no other thickness was tried.", "The remaining notes are on the crystal's structure and ground state.", "r²SCAN puts Eu's filled 4f levels too high, which narrows the gap of a compound of divalent Eu or closes it, and its volume can be 5% too small.", "r²SCAN can choose the wrong magnetic order in a metal."], "caution": "The crystal's structure or ground state is in some doubt; see the notes after the results.", "values": {"surface_energy_J_per_m2": 0.64, "work_function_eV": 2.92, "tensile_surface_stress_averaged_over_directions_N_per_m": 0.1, "outer_atoms_move_out_from_slab_middle_A": {"Eu": -0.35}, "moment_within_spheres_of_topmost_atoms_μB": {"Eu": 7.07}, "their_moment_within_spheres_in_the_crystal_μB": {"Eu": 7.0}}, "structure": {"cell": {"a": 9.758, "b": 9.796, "c": 9.919, "alpha": 98.97, "beta": 100.77, "gamma": 119.85}, "sites": [["Eu", "2i", 0.0417, 0.708, 0.1517], ["Eu", "2i", 0.0277, 0.6994, 0.7964], ["Eu", "2i", 0.1681, 0.1211, 0.3885], ["Eu", "2i", 0.1998, 0.4978, 0.6136], ["Eu", "2i", 0.2677, 0.1579, 0.7976], ["Eu", "2i", 0.3839, 0.3953, 0.1458], ["Eu", "2i", 0.4242, 0.7688, 0.3932], ["Eu", "2i", 0.4673, 0.0618, 0.1717], ["In", "1a", 0, 0, 0], ["In", "1h", 0.5, 0.5, 0.5], ["In", "2i", 0.1783, 0.8403, 0.5327], ["In", "2i", 0.3243, 0.6576, 1.0012]], "relaxed_in": "r²SCAN", "starting_structure": "a calculated one from the Materials Project", "slab": {"atoms": 44, "thickness_A": 16.9, "surface_cell": {"a": 9.8, "b": 9.92, "gamma": 110.0}}}, "ground_state": {"method": "r²SCAN", "program": "dft", "energy_above_hull_meV_per_atom": 0, "magnetic_order": "ferromagnetic", "kind_of_order_is_decided_in_this_method": false}, "notes_on_the_results": {"notes": ["The remaining notes are on the crystal's structure and ground state.", "The magnetic order is undecided, since the lowest states are too close to rank with confidence."]}, "run_times": {"this_property": ["The learned potential PET-OMat, first guess at the structure, which DFT may not use (22 atoms): 12 s on 4 vCPUs (AMD EPYC).", "The learned potential PET-OMat, screening and relaxations of candidate slabs, 3 runs (at most 96 atoms): from 92 s (1 face) to 5.1 min (14 faces) on 16 vCPUs, summing to 9.1 min.", "r²SCAN relaxation in a fixed cell, 4 runs (44 atoms, 16 k-points, spin-polarised, cell with vacuum): from 14 min (5 steps) to 31 min (15 steps) on 16 vCPUs (Intel Xeon), summing to 84 min.", "r²SCAN relaxation in a fixed cell, 2 runs (88 atoms, 8 k-points, spin-polarised, cell with vacuum): 18 min (9 steps) and 41 min (12 steps) on 32 vCPUs.", "r²SCAN single point, 6 runs (spin-polarised): from 4.2 min (22 atoms, 288 k-points) to 12 min (44 atoms, 36 k-points, cell with vacuum) on 16 vCPUs (Intel Xeon), summing to 49 min.", "r²SCAN single point, 4 runs (spin-polarised, cell with vacuum): from 11 min (44 atoms, 36 k-points) to 53 min (88 atoms, 18 k-points) on 32 vCPUs (Intel Xeon), summing to 90 min.", "Together these used 117 vCPU-hours.", "These runs were for 6 cuts of its faces together."]}}